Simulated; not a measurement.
{"formula": "Nb2AuB2", "space_group": "Cmmm", "property": "orbital make-up of the electronic states", "method": {"name": "r²SCAN, with Löwdin's projections of the states", "program": "our DFT code", "known_error": "In our tests on 61 crystals, our DFT code and VASP agreed within 0.05 eV on a centre and 1 point on a share nine times in ten, but another choice of orbitals often changes a share by 10 to 60% of itself, and typically moves a centre by 0.1 eV, or by 0.3 for an early metal's d and 0.7 for a metal's p."}, "notes": ["Our DFT code projects the states on free atoms' orbitals, made orthogonal by Löwdin's method, and our own script averages over energy, so counts and shares are approximate.", "A shell's centre is the mean energy of the middle 80% of its filled states, over all its element's atoms, and its marks are the means around their 10% and 90% points. Its count includes its share of the bonds, so a formally empty shell has one too.", "Energies are from the Fermi level, and states are counted down to −12 eV, or −17 for Nb 4d and B 2p. A shell may have gaps between its marks, so its centre is a mean and needn't be a level. Weight in a distant band can pull a mark far out, and the centre too.", "Densities of states are of both spins, and are converged to about 5%, except beside narrow peaks and in dips. Those at the Fermi level are averaged over about 0.1 eV, so beside a steep edge they take in its tail.", "The rest of the states lies in shells that aren't named, such as most elements' outer s, or in no orbital, as between the atoms. Most metals' empty p shells aren't projected on, so their neighbours' counts and shares take in part of that weight.", "These states are calculated without spin–orbit coupling, which would split Au 5d."], "structure": {"cell": {"a": 3.051, "b": 12.744, "c": 3.272}, "sites": [["Nb", "4i", 0, 0.1472, 0], ["Au", "2c", 0.5, 0, 0.5], ["B", "4j", 0, 0.2815, 0.5]], "relaxed_in": "r²SCAN", "starting_structure": "a calculated one from the Open Quantum Materials Database"}, "values": {"filled_shells": {"Nb 4d": {"electrons_per_atom": 4.2, "centre_eV": -3.24, "lower_mark_eV": -7.4, "upper_mark_eV": -0.6}, "Au 5d": {"electrons_per_atom": 9.5, "centre_eV": -5.15, "lower_mark_eV": -6.3, "upper_mark_eV": -3.0}, "B 2p": {"electrons_per_atom": 2.5, "centre_eV": -5.01, "lower_mark_eV": -9.2, "upper_mark_eV": -2.0}}, "states_at_the_fermi_level_per_eV_per_atom": 0.35, "mean_states_per_eV_per_atom_in_ranges_from_the_fermi_level": {"−1.5 to 0 eV": 0.42, "−0.3 to 0 eV": 0.37, "0 to 0.3 eV": 0.3, "0 to 1.5 eV": 0.49}, "shares_at_the_fermi_level_percent": {"Nb 4d": 79, "Au 5d": 7, "B 2p": 7, "the rest": 7}, "states_at_the_fermi_level_per_eV_per_atom_of_its_element": {"Nb 4d": 0.69, "Au 5d": 0.13, "B 2p": 0.059}}, "ground_state": {"method": "r²SCAN", "program": "our DFT code", "energy_above_hull_meV_per_atom": 89, "magnetic_order": "none"}, "notes_on_the_results": {"notes": ["Within 1.5 eV of the Fermi level the density of states, per eV and atom and averaged over about 0.1 eV, is highest (0.74) at +1.35 eV. Within 1.5 eV of the Fermi level it is lowest (0.29) at +0.20 eV."]}, "run_times": {"this_property": ["Our DFT code, r²SCAN single point with density of states (5 atoms, 1,584 k-points, 9,680-point k-mesh for the density of states): 11 s on 16 vCPUs (AMD EPYC)."]}}